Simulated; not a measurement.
{"series": "Ga on the Hf site of amorphous HfO₂ in a stack of amorphous HfO₂ on amorphous In₃GaZn₂O₈, by its depth at interface 2, amorphous In₃GaZn₂O₈ over amorphous HfO₂", "what_changes": "its depth, and with it the local bonds and strain, and the potential of any built-in field, which in a glass is an accident of this small cell", "about": "These values are gathered from the members' own records, and the series may have further members that aren't given here. A pair of members is compared in the methods that have both. The methods disagree on it if two put it in opposite orders, each by more than any stated margin, and it's otherwise too close to tell if one is within that margin. Signs are counted likewise. A percentage is null where the mean size is within the margin. Agreement between methods doesn't show that they're right.", "quantities": [{"quantity": "the level +1/0, in eV over the valence edge of amorphous In₃GaZn₂O₈", "methods_and_checks": ["Plane-wave PAW DFT, with waves that fade out about a cutoff of 510 eV and end at 561, the one k-point (¼, ¼, ¼) and 0.01 eV of Gaussian smearing. The meta-GGA r²SCAN and the screened hybrid HSE06 each relaxed all the atoms, at a fixed lattice. Each cell is a periodic stack of 200 to 350 atoms or so, and a charge's images are corrected for in a model of layered dielectrics. Each charge has the lowest form that a search found near that site with the charge kept at the defect. Where a level lies outside the stack's gap, one of its charges is only metastable, and may lie several eV over a form that gives its carrier to the bands. A layer's band edges are calculated apart, in the same functional on a k-mesh, and lined up by the potential at its inner atoms. They are the bulk material's, and lack a thin layer's confinement, though a monolayer's are those of the lone sheet. A crystal's have r²SCAN's shift from spin–orbit coupling, which nothing else has, and a glass's lie in the tails of its bands. Against 10 measured levels of dangling bonds at Si and SiC under SiO₂, HSE06 was 0.58 eV off on average (28% of the gap). That failed our check, as it did no better between like cases than predicting no change. On Si its +1/0 levels were on average 0.31 eV too low (28%), and its 0/−1 levels 0.13 eV too high (12%). On SiC those of a C adatom over a second-layer C, which may not be the measured centre, were 2.01 eV too high (62%). Against 46 measured levels of main-group defects in bulk crystals, placed in the middle of such stacks' channels, HSE06 gave a value for 43, and was 0.13 eV off on average (7% of the gap). That missed our marks, but beat predicting no change between like cases. Against 24 measured levels of transition metals placed likewise, HSE06 was 0.18 eV off on average (13% of the gap). That passed our check. Against 9 measured levels in insulators, which are less surely assigned, HSE06 gave a value for 7, and was 0.54 eV off on average (8% of the insulator's calculated gap), mostly too low. That missed our marks, but beat predicting no change between like cases. Against 36 measured valence offsets at insulators, HSE06 was 0.73 eV off on average (36% of their size), mostly too low. That missed our marks, but beat predicting no change between like cases. HSE06's isotropic hyperfine couplings were a median of 22% from 9 measured ones. That missed our marks, but beat predicting no change between like cases."], "members": [{"member": "5.8 Å into the amorphous HfO₂ from interface 2, amorphous In₃GaZn₂O₈ over amorphous HfO₂ (at Hf153, which was bonded to six O)", "note": "In HSE06 these two charges are never the lowest together. In HSE06's charge +1 the stack's own anions have bonded to each other (O67–O184), which takes two holes. A level that makes such a bond may be the stack's own, and the search reaches it beside only some defects.", "HSE06": 1.71, "HISS": 2.12, "TASK": 0.63, "r²SCAN": 0.61}, {"member": "2.0 Å into the amorphous HfO₂ from interface 2, amorphous In₃GaZn₂O₈ over amorphous HfO₂ (at Hf145, which was bonded to seven O)", "note": "In HSE06 these two charges are never the lowest together. In HSE06's charge +1 the stack's own anions have bonded to each other (O204–O225), which takes two holes. A level that makes such a bond may be the stack's own, and the search reaches it beside only some defects.", "HSE06": 1.86, "HISS": 2.37, "TASK": 0.6}, {"member": "1.2 Å into the amorphous HfO₂ from interface 2, amorphous In₃GaZn₂O₈ over amorphous HfO₂ (at Hf149, which was bonded to six O)", "note": "In HSE06 these two charges are never the lowest together. In charge −1 the atoms ended in different forms in HSE06 and r²SCAN, so part of their difference is one of structure. In HSE06's charge +1 the stack's own anions have bonded to each other (O207–O238), which takes two holes. A level that makes such a bond may be the stack's own, and the search reaches it beside only some defects.", "HSE06": 2.14, "HISS": 2.75, "TASK": 0.67, "r²SCAN": 0.96}], "agreement": {"margin": 0.05, "HISS against HSE06": {"on_each_member's_sign": {"agree": 3, "disagree": 0}, "on_each_pair's_order": {"agree": 3, "disagree": 0}, "mean_difference": 0.51, "mean_absolute_difference_as_percent_of_the_mean_size": 26.8, "mean_absolute_difference_in_changes_between_members_as_percent_of_their_mean_size": 46.5}, "TASK against HSE06": {"on_each_member's_sign": {"agree": 3, "disagree": 0}, "on_each_pair's_order": {"agree": 1, "disagree": 0, "too_close_to_tell": 2}, "mean_difference": -1.27, "mean_absolute_difference_as_percent_of_the_mean_size": 66.7, "mean_absolute_difference_in_changes_between_members_as_percent_of_their_mean_size": 90.7}, "r²SCAN against HSE06": {"on_each_member's_sign": {"agree": 2, "disagree": 0}, "on_each_pair's_order": {"agree": 1, "disagree": 0}, "mean_difference": -1.14, "mean_absolute_difference_as_percent_of_the_mean_size": 59.2, "mean_absolute_difference_in_changes_between_members_as_percent_of_their_mean_size": 18.6}}}, {"quantity": "the level +1/−1, in eV over the valence edge of amorphous In₃GaZn₂O₈", "methods_and_checks": ["Plane-wave PAW DFT, with waves that fade out about a cutoff of 510 eV and end at 561, the one k-point (¼, ¼, ¼) and 0.01 eV of Gaussian smearing. The meta-GGA r²SCAN and the screened hybrid HSE06 each relaxed all the atoms, at a fixed lattice. Each cell is a periodic stack of 200 to 350 atoms or so, and a charge's images are corrected for in a model of layered dielectrics. Each charge has the lowest form that a search found near that site with the charge kept at the defect. Where a level lies outside the stack's gap, one of its charges is only metastable, and may lie several eV over a form that gives its carrier to the bands. A layer's band edges are calculated apart, in the same functional on a k-mesh, and lined up by the potential at its inner atoms. They are the bulk material's, and lack a thin layer's confinement, though a monolayer's are those of the lone sheet. A crystal's have r²SCAN's shift from spin–orbit coupling, which nothing else has, and a glass's lie in the tails of its bands. Against 10 measured levels of dangling bonds at Si and SiC under SiO₂, HSE06 was 0.58 eV off on average (28% of the gap). That failed our check, as it did no better between like cases than predicting no change. On Si its +1/0 levels were on average 0.31 eV too low (28%), and its 0/−1 levels 0.13 eV too high (12%). On SiC those of a C adatom over a second-layer C, which may not be the measured centre, were 2.01 eV too high (62%). Against 46 measured levels of main-group defects in bulk crystals, placed in the middle of such stacks' channels, HSE06 gave a value for 43, and was 0.13 eV off on average (7% of the gap). That missed our marks, but beat predicting no change between like cases. Against 24 measured levels of transition metals placed likewise, HSE06 was 0.18 eV off on average (13% of the gap). That passed our check. Against 9 measured levels in insulators, which are less surely assigned, HSE06 gave a value for 7, and was 0.54 eV off on average (8% of the insulator's calculated gap), mostly too low. That missed our marks, but beat predicting no change between like cases. Against 36 measured valence offsets at insulators, HSE06 was 0.73 eV off on average (36% of their size), mostly too low. That missed our marks, but beat predicting no change between like cases. HSE06's isotropic hyperfine couplings were a median of 22% from 9 measured ones. That missed our marks, but beat predicting no change between like cases."], "members": [{"member": "5.8 Å into the amorphous HfO₂ from interface 2, amorphous In₃GaZn₂O₈ over amorphous HfO₂ (at Hf153, which was bonded to six O)", "note": "In HSE06's charge +1 the stack's own anions have bonded to each other (O67–O184), which takes two holes. A level that makes such a bond may be the stack's own, and the search reaches it beside only some defects.", "HSE06": 1.36, "HISS": 1.82, "TASK": 0.35, "r²SCAN": 0.43}, {"member": "2.0 Å into the amorphous HfO₂ from interface 2, amorphous In₃GaZn₂O₈ over amorphous HfO₂ (at Hf145, which was bonded to seven O)", "note": "In HSE06's charge +1 the stack's own anions have bonded to each other (O204–O225), which takes two holes. A level that makes such a bond may be the stack's own, and the search reaches it beside only some defects.", "HSE06": 1.34, "HISS": 1.85, "TASK": 0.25, "r²SCAN": 0.35}, {"member": "1.2 Å into the amorphous HfO₂ from interface 2, amorphous In₃GaZn₂O₈ over amorphous HfO₂ (at Hf149, which was bonded to six O)", "note": "In charge −1 the atoms ended in different forms in HSE06 and r²SCAN, so part of their difference is one of structure. In HSE06's charge +1 the stack's own anions have bonded to each other (O207–O238), which takes two holes. A level that makes such a bond may be the stack's own, and the search reaches it beside only some defects.", "HSE06": 1.7, "HISS": 2.25, "TASK": 0.57, "r²SCAN": 0.73}], "agreement": {"margin": 0.05, "HISS against HSE06": {"on_each_member's_sign": {"agree": 3, "disagree": 0}, "on_each_pair's_order": {"agree": 2, "disagree": 0, "too_close_to_tell": 1}, "mean_difference": 0.507, "mean_absolute_difference_as_percent_of_the_mean_size": 34.5, "mean_absolute_difference_in_changes_between_members_as_percent_of_their_mean_size": 25.0}, "TASK against HSE06": {"on_each_member's_sign": {"agree": 3, "disagree": 0}, "on_each_pair's_order": {"agree": 2, "disagree": 0, "too_close_to_tell": 1}, "mean_difference": -1.08, "mean_absolute_difference_as_percent_of_the_mean_size": 73.4, "mean_absolute_difference_in_changes_between_members_as_percent_of_their_mean_size": 33.3}, "r²SCAN against HSE06": {"on_each_member's_sign": {"agree": 3, "disagree": 0}, "on_each_pair's_order": {"agree": 2, "disagree": 0, "too_close_to_tell": 1}, "mean_difference": -0.963, "mean_absolute_difference_as_percent_of_the_mean_size": 65.7, "mean_absolute_difference_in_changes_between_members_as_percent_of_their_mean_size": 16.7}}}, {"quantity": "the level 0/−1, in eV over the valence edge of amorphous In₃GaZn₂O₈", "methods_and_checks": ["Plane-wave PAW DFT, with waves that fade out about a cutoff of 510 eV and end at 561, the one k-point (¼, ¼, ¼) and 0.01 eV of Gaussian smearing. The meta-GGA r²SCAN and the screened hybrid HSE06 each relaxed all the atoms, at a fixed lattice. Each cell is a periodic stack of 200 to 350 atoms or so, and a charge's images are corrected for in a model of layered dielectrics. Each charge has the lowest form that a search found near that site with the charge kept at the defect. Where a level lies outside the stack's gap, one of its charges is only metastable, and may lie several eV over a form that gives its carrier to the bands. A layer's band edges are calculated apart, in the same functional on a k-mesh, and lined up by the potential at its inner atoms. They are the bulk material's, and lack a thin layer's confinement, though a monolayer's are those of the lone sheet. A crystal's have r²SCAN's shift from spin–orbit coupling, which nothing else has, and a glass's lie in the tails of its bands. Against 10 measured levels of dangling bonds at Si and SiC under SiO₂, HSE06 was 0.58 eV off on average (28% of the gap). That failed our check, as it did no better between like cases than predicting no change. On Si its +1/0 levels were on average 0.31 eV too low (28%), and its 0/−1 levels 0.13 eV too high (12%). On SiC those of a C adatom over a second-layer C, which may not be the measured centre, were 2.01 eV too high (62%). Against 46 measured levels of main-group defects in bulk crystals, placed in the middle of such stacks' channels, HSE06 gave a value for 43, and was 0.13 eV off on average (7% of the gap). That missed our marks, but beat predicting no change between like cases. Against 24 measured levels of transition metals placed likewise, HSE06 was 0.18 eV off on average (13% of the gap). That passed our check. Against 9 measured levels in insulators, which are less surely assigned, HSE06 gave a value for 7, and was 0.54 eV off on average (8% of the insulator's calculated gap), mostly too low. That missed our marks, but beat predicting no change between like cases. Against 36 measured valence offsets at insulators, HSE06 was 0.73 eV off on average (36% of their size), mostly too low. That missed our marks, but beat predicting no change between like cases. HSE06's isotropic hyperfine couplings were a median of 22% from 9 measured ones. That missed our marks, but beat predicting no change between like cases."], "members": [{"member": "5.8 Å into the amorphous HfO₂ from interface 2, amorphous In₃GaZn₂O₈ over amorphous HfO₂ (at Hf153, which was bonded to six O)", "note": "In HSE06 these two charges are never the lowest together. In HSE06's charge +1 the stack's own anions have bonded to each other (O67–O184), which takes two holes. A level that makes such a bond may be the stack's own, and the search reaches it beside only some defects.", "HSE06": 1.01, "HISS": 1.51, "TASK": 0.06, "r²SCAN": 0.25}, {"member": "2.0 Å into the amorphous HfO₂ from interface 2, amorphous In₃GaZn₂O₈ over amorphous HfO₂ (at Hf145, which was bonded to seven O)", "note": "In HSE06 these two charges are never the lowest together. In HSE06's charge +1 the stack's own anions have bonded to each other (O204–O225), which takes two holes. A level that makes such a bond may be the stack's own, and the search reaches it beside only some defects.", "HSE06": 0.82, "HISS": 1.34, "TASK": -0.11}, {"member": "1.2 Å into the amorphous HfO₂ from interface 2, amorphous In₃GaZn₂O₈ over amorphous HfO₂ (at Hf149, which was bonded to six O)", "note": "In HSE06 these two charges are never the lowest together. In charge −1 the atoms ended in different forms in HSE06 and r²SCAN, so part of their difference is one of structure. In HSE06's charge +1 the stack's own anions have bonded to each other (O207–O238), which takes two holes. A level that makes such a bond may be the stack's own, and the search reaches it beside only some defects.", "HSE06": 1.26, "HISS": 1.74, "TASK": 0.47, "r²SCAN": 0.5}, {"member": "0.7 Å into the amorphous HfO₂ from interface 2, amorphous In₃GaZn₂O₈ over amorphous HfO₂ (at Hf155, which was bonded to eight O)", "HSE06": 1.08, "HISS": 1.56, "TASK": 0.09, "r²SCAN": 0.34}], "agreement": {"margin": 0.05, "HISS against HSE06": {"on_each_member's_sign": {"agree": 4, "disagree": 0}, "on_each_pair's_order": {"agree": 5, "disagree": 0, "too_close_to_tell": 1}, "mean_difference": 0.495, "mean_absolute_difference_as_percent_of_the_mean_size": 47.5, "mean_absolute_difference_in_changes_between_members_as_percent_of_their_mean_size": 10.1}, "TASK against HSE06": {"on_each_member's_sign": {"agree": 3, "disagree": 1}, "on_each_pair's_order": {"agree": 5, "disagree": 0, "too_close_to_tell": 1}, "mean_difference": -0.915, "mean_absolute_difference_as_percent_of_the_mean_size": 87.8, "mean_absolute_difference_in_changes_between_members_as_percent_of_their_mean_size": 44.6}, "r²SCAN against HSE06": {"on_each_member's_sign": {"agree": 3, "disagree": 0}, "on_each_pair's_order": {"agree": 3, "disagree": 0}, "mean_difference": -0.753, "mean_absolute_difference_as_percent_of_the_mean_size": 67.5, "mean_absolute_difference_in_changes_between_members_as_percent_of_their_mean_size": 8.0}}}, {"quantity": "the formation energy of charge +1, in eV, with atoms exchanged with their elements and the Fermi level at the valence edge of amorphous In₃GaZn₂O₈", "methods_and_checks": ["Plane-wave PAW DFT, with waves that fade out about a cutoff of 510 eV and end at 561, the one k-point (¼, ¼, ¼) and 0.01 eV of Gaussian smearing. The meta-GGA r²SCAN and the screened hybrid HSE06 each relaxed all the atoms, at a fixed lattice. Each cell is a periodic stack of 200 to 350 atoms or so, and a charge's images are corrected for in a model of layered dielectrics. Each charge has the lowest form that a search found near that site with the charge kept at the defect. Where a level lies outside the stack's gap, one of its charges is only metastable, and may lie several eV over a form that gives its carrier to the bands. A layer's band edges are calculated apart, in the same functional on a k-mesh, and lined up by the potential at its inner atoms. They are the bulk material's, and lack a thin layer's confinement, though a monolayer's are those of the lone sheet. A crystal's have r²SCAN's shift from spin–orbit coupling, which nothing else has, and a glass's lie in the tails of its bands. Against 10 measured levels of dangling bonds at Si and SiC under SiO₂, HSE06 was 0.58 eV off on average (28% of the gap). That failed our check, as it did no better between like cases than predicting no change. On Si its +1/0 levels were on average 0.31 eV too low (28%), and its 0/−1 levels 0.13 eV too high (12%). On SiC those of a C adatom over a second-layer C, which may not be the measured centre, were 2.01 eV too high (62%). Against 46 measured levels of main-group defects in bulk crystals, placed in the middle of such stacks' channels, HSE06 gave a value for 43, and was 0.13 eV off on average (7% of the gap). That missed our marks, but beat predicting no change between like cases. Against 24 measured levels of transition metals placed likewise, HSE06 was 0.18 eV off on average (13% of the gap). That passed our check. Against 9 measured levels in insulators, which are less surely assigned, HSE06 gave a value for 7, and was 0.54 eV off on average (8% of the insulator's calculated gap), mostly too low. That missed our marks, but beat predicting no change between like cases. Against 36 measured valence offsets at insulators, HSE06 was 0.73 eV off on average (36% of their size), mostly too low. That missed our marks, but beat predicting no change between like cases. HSE06's isotropic hyperfine couplings were a median of 22% from 9 measured ones. That missed our marks, but beat predicting no change between like cases."], "members": [{"member": "5.8 Å into the amorphous HfO₂ from interface 2, amorphous In₃GaZn₂O₈ over amorphous HfO₂ (at Hf153, which was bonded to six O)", "note": "In HSE06's charge +1 the stack's own anions have bonded to each other (O67–O184), which takes two holes. A level that makes such a bond may be the stack's own, and the search reaches it beside only some defects.", "HSE06": 5.05, "HISS": 4.98, "r²SCAN": 6.1}, {"member": "2.0 Å into the amorphous HfO₂ from interface 2, amorphous In₃GaZn₂O₈ over amorphous HfO₂ (at Hf145, which was bonded to seven O)", "note": "In HSE06's charge +1 the stack's own anions have bonded to each other (O204–O225), which takes two holes. A level that makes such a bond may be the stack's own, and the search reaches it beside only some defects.", "HSE06": 5.86, "HISS": 5.76, "r²SCAN": 7.02}, {"member": "1.2 Å into the amorphous HfO₂ from interface 2, amorphous In₃GaZn₂O₈ over amorphous HfO₂ (at Hf149, which was bonded to six O)", "note": "In charge −1 the atoms ended in different forms in HSE06 and r²SCAN, so part of their difference is one of structure. In HSE06's charge +1 the stack's own anions have bonded to each other (O207–O238), which takes two holes. A level that makes such a bond may be the stack's own, and the search reaches it beside only some defects.", "HSE06": 4.92, "HISS": 4.71, "r²SCAN": 6.1}], "agreement": {"margin": 0.05, "all methods": {"on_each_member's_sign": {"agree": 3, "disagree": 0}, "on_each_pair's_order": {"agree": 2, "disagree": 0, "too_close_to_tell": 1}}, "HISS against HSE06": {"on_each_member's_sign": {"agree": 3, "disagree": 0}, "on_each_pair's_order": {"agree": 3, "disagree": 0}, "mean_difference": -0.127, "mean_absolute_difference_as_percent_of_the_mean_size": 2.4, "mean_absolute_difference_in_changes_between_members_as_percent_of_their_mean_size": 14.9}, "r²SCAN against HSE06": {"on_each_member's_sign": {"agree": 3, "disagree": 0}, "on_each_pair's_order": {"agree": 2, "disagree": 0, "too_close_to_tell": 1}, "mean_difference": 1.13, "mean_absolute_difference_as_percent_of_the_mean_size": 21.4, "mean_absolute_difference_in_changes_between_members_as_percent_of_their_mean_size": 13.8}}}, {"quantity": "the formation energy of charge 0, in eV, with atoms exchanged with their elements", "methods_and_checks": ["Plane-wave PAW DFT, with waves that fade out about a cutoff of 510 eV and end at 561, the one k-point (¼, ¼, ¼) and 0.01 eV of Gaussian smearing. The meta-GGA r²SCAN and the screened hybrid HSE06 each relaxed all the atoms, at a fixed lattice. Each cell is a periodic stack of 200 to 350 atoms or so, and a charge's images are corrected for in a model of layered dielectrics. Each charge has the lowest form that a search found near that site with the charge kept at the defect. Where a level lies outside the stack's gap, one of its charges is only metastable, and may lie several eV over a form that gives its carrier to the bands. A layer's band edges are calculated apart, in the same functional on a k-mesh, and lined up by the potential at its inner atoms. They are the bulk material's, and lack a thin layer's confinement, though a monolayer's are those of the lone sheet. A crystal's have r²SCAN's shift from spin–orbit coupling, which nothing else has, and a glass's lie in the tails of its bands. Against 10 measured levels of dangling bonds at Si and SiC under SiO₂, HSE06 was 0.58 eV off on average (28% of the gap). That failed our check, as it did no better between like cases than predicting no change. On Si its +1/0 levels were on average 0.31 eV too low (28%), and its 0/−1 levels 0.13 eV too high (12%). On SiC those of a C adatom over a second-layer C, which may not be the measured centre, were 2.01 eV too high (62%). Against 46 measured levels of main-group defects in bulk crystals, placed in the middle of such stacks' channels, HSE06 gave a value for 43, and was 0.13 eV off on average (7% of the gap). That missed our marks, but beat predicting no change between like cases. Against 24 measured levels of transition metals placed likewise, HSE06 was 0.18 eV off on average (13% of the gap). That passed our check. Against 9 measured levels in insulators, which are less surely assigned, HSE06 gave a value for 7, and was 0.54 eV off on average (8% of the insulator's calculated gap), mostly too low. That missed our marks, but beat predicting no change between like cases. Against 36 measured valence offsets at insulators, HSE06 was 0.73 eV off on average (36% of their size), mostly too low. That missed our marks, but beat predicting no change between like cases. HSE06's isotropic hyperfine couplings were a median of 22% from 9 measured ones. That missed our marks, but beat predicting no change between like cases."], "members": [{"member": "5.8 Å into the amorphous HfO₂ from interface 2, amorphous In₃GaZn₂O₈ over amorphous HfO₂ (at Hf153, which was bonded to six O)", "note": "In HSE06's charge +1 the stack's own anions have bonded to each other (O67–O184), which takes two holes. A level that makes such a bond may be the stack's own, and the search reaches it beside only some defects.", "HSE06": 6.76, "HISS": 7.1, "r²SCAN": 6.71}, {"member": "2.0 Å into the amorphous HfO₂ from interface 2, amorphous In₃GaZn₂O₈ over amorphous HfO₂ (at Hf145, which was bonded to seven O)", "note": "In HSE06's charge +1 the stack's own anions have bonded to each other (O204–O225), which takes two holes. A level that makes such a bond may be the stack's own, and the search reaches it beside only some defects.", "HSE06": 7.72, "HISS": 8.12}, {"member": "1.2 Å into the amorphous HfO₂ from interface 2, amorphous In₃GaZn₂O₈ over amorphous HfO₂ (at Hf149, which was bonded to six O)", "note": "In charge −1 the atoms ended in different forms in HSE06 and r²SCAN, so part of their difference is one of structure. In HSE06's charge +1 the stack's own anions have bonded to each other (O207–O238), which takes two holes. A level that makes such a bond may be the stack's own, and the search reaches it beside only some defects.", "HSE06": 7.05, "HISS": 7.46, "r²SCAN": 7.05}, {"member": "0.7 Å into the amorphous HfO₂ from interface 2, amorphous In₃GaZn₂O₈ over amorphous HfO₂ (at Hf155, which was bonded to eight O)", "HSE06": 7.23, "HISS": 7.59, "r²SCAN": 7.19}], "agreement": {"margin": 0.05, "all methods": {"on_each_member's_sign": {"agree": 4, "disagree": 0}, "on_each_pair's_order": {"agree": 6, "disagree": 0}}, "HISS against HSE06": {"on_each_member's_sign": {"agree": 4, "disagree": 0}, "on_each_pair's_order": {"agree": 6, "disagree": 0}, "mean_difference": 0.377, "mean_absolute_difference_as_percent_of_the_mean_size": 5.3, "mean_absolute_difference_in_changes_between_members_as_percent_of_their_mean_size": 8.2}, "r²SCAN against HSE06": {"on_each_member's_sign": {"agree": 3, "disagree": 0}, "on_each_pair's_order": {"agree": 3, "disagree": 0}, "mean_difference": -0.03, "mean_absolute_difference_as_percent_of_the_mean_size": 0.4, "mean_absolute_difference_in_changes_between_members_as_percent_of_their_mean_size": 10.6}}}, {"quantity": "the formation energy of charge −1, in eV, with atoms exchanged with their elements and the Fermi level at the valence edge of amorphous In₃GaZn₂O₈", "methods_and_checks": ["Plane-wave PAW DFT, with waves that fade out about a cutoff of 510 eV and end at 561, the one k-point (¼, ¼, ¼) and 0.01 eV of Gaussian smearing. The meta-GGA r²SCAN and the screened hybrid HSE06 each relaxed all the atoms, at a fixed lattice. Each cell is a periodic stack of 200 to 350 atoms or so, and a charge's images are corrected for in a model of layered dielectrics. Each charge has the lowest form that a search found near that site with the charge kept at the defect. Where a level lies outside the stack's gap, one of its charges is only metastable, and may lie several eV over a form that gives its carrier to the bands. A layer's band edges are calculated apart, in the same functional on a k-mesh, and lined up by the potential at its inner atoms. They are the bulk material's, and lack a thin layer's confinement, though a monolayer's are those of the lone sheet. A crystal's have r²SCAN's shift from spin–orbit coupling, which nothing else has, and a glass's lie in the tails of its bands. Against 10 measured levels of dangling bonds at Si and SiC under SiO₂, HSE06 was 0.58 eV off on average (28% of the gap). That failed our check, as it did no better between like cases than predicting no change. On Si its +1/0 levels were on average 0.31 eV too low (28%), and its 0/−1 levels 0.13 eV too high (12%). On SiC those of a C adatom over a second-layer C, which may not be the measured centre, were 2.01 eV too high (62%). Against 46 measured levels of main-group defects in bulk crystals, placed in the middle of such stacks' channels, HSE06 gave a value for 43, and was 0.13 eV off on average (7% of the gap). That missed our marks, but beat predicting no change between like cases. Against 24 measured levels of transition metals placed likewise, HSE06 was 0.18 eV off on average (13% of the gap). That passed our check. Against 9 measured levels in insulators, which are less surely assigned, HSE06 gave a value for 7, and was 0.54 eV off on average (8% of the insulator's calculated gap), mostly too low. That missed our marks, but beat predicting no change between like cases. Against 36 measured valence offsets at insulators, HSE06 was 0.73 eV off on average (36% of their size), mostly too low. That missed our marks, but beat predicting no change between like cases. HSE06's isotropic hyperfine couplings were a median of 22% from 9 measured ones. That missed our marks, but beat predicting no change between like cases."], "members": [{"member": "5.8 Å into the amorphous HfO₂ from interface 2, amorphous In₃GaZn₂O₈ over amorphous HfO₂ (at Hf153, which was bonded to six O)", "note": "In HSE06's charge +1 the stack's own anions have bonded to each other (O67–O184), which takes two holes. A level that makes such a bond may be the stack's own, and the search reaches it beside only some defects.", "HSE06": 7.77, "HISS": 8.61, "r²SCAN": 6.97}, {"member": "2.0 Å into the amorphous HfO₂ from interface 2, amorphous In₃GaZn₂O₈ over amorphous HfO₂ (at Hf145, which was bonded to seven O)", "note": "In HSE06's charge +1 the stack's own anions have bonded to each other (O204–O225), which takes two holes. A level that makes such a bond may be the stack's own, and the search reaches it beside only some defects.", "HSE06": 8.55, "HISS": 9.46, "r²SCAN": 7.73}, {"member": "1.2 Å into the amorphous HfO₂ from interface 2, amorphous In₃GaZn₂O₈ over amorphous HfO₂ (at Hf149, which was bonded to six O)", "note": "In charge −1 the atoms ended in different forms in HSE06 and r²SCAN, so part of their difference is one of structure. In HSE06's charge +1 the stack's own anions have bonded to each other (O207–O238), which takes two holes. A level that makes such a bond may be the stack's own, and the search reaches it beside only some defects.", "HSE06": 8.31, "HISS": 9.2, "r²SCAN": 7.55}, {"member": "0.7 Å into the amorphous HfO₂ from interface 2, amorphous In₃GaZn₂O₈ over amorphous HfO₂ (at Hf155, which was bonded to eight O)", "HSE06": 8.32, "HISS": 9.15, "r²SCAN": 7.52}], "agreement": {"margin": 0.05, "all methods": {"on_each_member's_sign": {"agree": 4, "disagree": 0}, "on_each_pair's_order": {"agree": 5, "disagree": 0, "too_close_to_tell": 1}}, "HISS against HSE06": {"on_each_member's_sign": {"agree": 4, "disagree": 0}, "on_each_pair's_order": {"agree": 5, "disagree": 0, "too_close_to_tell": 1}, "mean_difference": 0.867, "mean_absolute_difference_as_percent_of_the_mean_size": 10.5, "mean_absolute_difference_in_changes_between_members_as_percent_of_their_mean_size": 12.3}, "r²SCAN against HSE06": {"on_each_member's_sign": {"agree": 4, "disagree": 0}, "on_each_pair's_order": {"agree": 5, "disagree": 0, "too_close_to_tell": 1}, "mean_difference": -0.795, "mean_absolute_difference_as_percent_of_the_mean_size": 9.7, "mean_absolute_difference_in_changes_between_members_as_percent_of_their_mean_size": 7.7}}}]}